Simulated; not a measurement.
{"formula": "Li3BS3", "space_group": "Pnma", "property": "point defect", "of": {"defect": "Mg on Li's site", "site": ["Li", "4c", 0.0045, 0.25, 0.0479]}, "method": {"name": "HSE06 supercell at one k-point, with the atoms held where r²SCAN left them after a search in PBEsol, and corrected for its size", "program": "VASP 6.6.1, with our DFT code for the band gap and the permittivities, and pydefect 0.10.1 for the correction"}, "notes": ["Only the nearest neighbours are listed, so longer bonds may be left out.", "The remaining notes are on the crystal's structure and ground state.", "The gap in r²SCAN is typically 20 to 30% too narrow, by our tests."], "caution": "Some of these results are doubtful; see the notes after them.", "structure": {"cell": {"a": 8.117, "b": 10.099, "c": 6.164}, "sites": [["Li", "4c", 0.0045, 0.25, 0.0479], ["Li", "8d", 0.17, 0.5095, 0.6039], ["B", "4c", 0.3809, 0.25, 0.8824], ["S", "4c", 0.2976, 0.25, 0.1584], ["S", "8d", 0.078, 0.5939, 0.2417]], "relaxed_in": "r²SCAN", "starting_structure": "a measured one from the Crystallography Open Database"}, "values": {"host_band_gap_eV": 4.13, "stable_charges": [1, 0], "further_charges_may_be_stable": true, "transition_levels": [{"charges": "+1/0", "above_valence_band_eV": 3.38, "below_conduction_band_eV": 0.76}]}, "ground_state": {"method": "r²SCAN", "program": "our DFT code", "energy_above_hull_meV_per_atom": 0, "magnetic_order": "none"}, "notes_on_the_results": {"notes": ["Charges from +1 to −3 were calculated, in a supercell of 56 atoms whose images lie 10.2 Å apart. There, at one mean-value k-point, away from Γ, VASP relaxed 20 defect structures with PBEsol, and then, with r²SCAN, the best at each charge that the defect held. A relaxation stops, often at its first step in the second functional, once it is predicted to gain under 4 meV more in the first or 8 meV in the second, and that gain is counted. One that runs out of steps may have up to 50 meV left. The size correction (after Kumagai and Oba) uses a static permittivity of 5.4 to 7.3 by axis. Of two sites it is on the one that is lowest at a charge of +1, by 0.03 eV in PBEsol. Its other charges were started only there, and on another site its levels may differ.", "VASP then ran HSE06 on two of the defect's structures and on the perfect cell, with the atoms held. Those are the states that were stable in r²SCAN or might become so, and the hybrid hasn't tested any other charge. The valence-band top is the perfect cell's highest level, moved by r²SCAN's step from its k-point to the true top, and the gap of 4.1 eV is HSE06's by our DFT code.", "As the Fermi level rises through the gap, the defect's charge goes from +1 to 0. (+1/0) lies 3.38 eV above the valence-band top and 0.76 eV below the conduction-band bottom. No negative state was found to be stable in the gap (but no starting structure put a second electron into the first one's distortion).", "Counting from the valence-band top, the study from r²SCAN's energies, in the same gap, has (+1/0) at 2.83 eV. That study's energy at a charge of 0 isn't plain r²SCAN's, whose self-interaction tends to spread a carrier. The trapped electron's energy is taken from its orbital, as calculated in the same structure without that carrier. Not all of that study's levels are settled.", "At a charge of +1, it has 4 S at 2.45 to 2.48 Å and 1 B at 2.87 Å, where Li had 4 S at 2.47 Å and 1 B at 2.84 Å. At a charge of 0, with one unpaired electron and 64% of the atoms' spin on one B, it has 4 S at 2.39 to 2.59 Å and 2 B at 2.59 to 2.87 Å, where Li had 4 S at 2.47 Å and 1 B at 2.84 Å, and lies 0.3 Å off the site.", "With self-interaction taken out, the study in r²SCAN traps an electron 1.30 eV from the conduction-band bottom, at a charge of 0. Methods can differ by half an eV or more on such a carrier, even on one structure.", "HSE06 often makes so wide a gap too narrow, by a few tenths of an eV or, in the widest, by over 2 eV, so levels may lie further from one edge or both than is given, and one just inside the true gap may be missed.", "The remaining notes are on the crystal's structure and ground state.", "Only estimates put some other structures of this formula higher, so one may still be lower. They rest partly on a stored DFT result in ABINIT's r²SCAN, shifted by a fit to the scale of our DFT code's r²SCAN, and partly on a structure that a learned potential relaxed, and DFT didn't."], "on_the_method": {"known_error": "Twenty donors' levels were 0.13 eV from measured ones on average, but the eight deeper than 0.1 eV were 0.3 off and the worst 1.2."}}, "run_times": {"this_property": ["Our DFT code, r²SCAN single point (28 atoms, 24 k-points): 9 s on 4 vCPUs (AMD EPYC).", "Our DFT code, HSE06 single point with band energies (28 atoms, 12 k-points, bands at 4 k-points): 93 s on 16 vCPUs (AMD EPYC).", "Our DFT code, r²SCAN single point with band energies (28 atoms, 54 k-points, bands at 4 k-points): 5 s on 16 vCPUs (AMD EPYC).", "Our DFT code, r²SCAN DFPT Γ-point phonons, permittivity and Born charges with their ground state (28 atoms, 24 k-points, further k-points of its own for the field's response): 48 s on 16 vCPUs (AMD EPYC).", "pydefect, finite-size charge corrections, 29 runs: 2 to 8 s each on 4 vCPUs (AMD EPYC), summing to 2.2 min.", "Its runs, timed or not, include those on the perfect crystal, and the semilocal search for the defect's structures."]}}